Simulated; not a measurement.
{"formula": "Rh3Te8", "space_group": "R-3", "property": "Bader charges", "method": {"name": "r²SCAN+rVV10, with Bader's analysis of the density", "program": "our DFT code", "known_error": "In our tests on over 100 crystals, our DFT code's and VASP's mean charges of an element differed by 0.01 e in the median, and by about 0.3 e at most, in perchlorates, where our DFT code's match a calculation with all the electrons."}, "notes": ["Sites are numbered by element in the order of the structure's list, and are given only where an element's atoms differ by 0.05 e or more.", "A Bader charge is not an oxidation state: in a salt it's usually smaller, and in an alloy it also counts how the atoms share the space.", "Our own script averages the atoms' charges, and gives any maximum of the density on a bond between two like atoms of a non-metal or metalloid to those atoms.", "Electrons between the atoms, as in an electride, count as an atom's unless the density has a maximum there.", "The values leave out spin–orbit coupling."], "values": {"mean_charges_e": {"Rh": -0.19, "Te": 0.07}, "charges_of_unlike_sites_e": {"Te1": 0.15, "Te2": 0.05}, "mean_basin_volumes_Å3": {"Rh": 17.8, "Te": 27.0}}, "structure": {"cell": {"a": 9.197, "c": 11.039}, "sites": [["Rh", "9d", 0.5, 0, 0.5], ["Te", "6c", 0, 0, 0.131], ["Te", "18f", -0.0009, 0.2509, 0.3773]], "relaxed_in": "r²SCAN+rVV10", "starting_structure": "a calculated one from the Materials Project"}, "ground_state": {"method": "r²SCAN+rVV10", "program": "our DFT code", "energy_above_hull_meV_per_atom": 0, "magnetic_order": "none"}, "run_times": {"this_property": ["Our DFT code, r²SCAN+rVV10 single point with Bader charges (11 atoms, 432 k-points): 24 s on 16 vCPUs (Intel Xeon)."]}}